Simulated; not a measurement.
{"formula": "AgCd2GaSe4", "space_group": "Pm", "property": "Seebeck coefficient against doping and temperature", "of": {"carriers": "electrons"}, "method": {"name": "Boltzmann equation at a constant relaxation time, on r²SCAN's bands with spin–orbit coupling and without rVV10", "program": "The DFT code and BoltzTraP2 26.3.1", "known_error": "In our tests on six undoped semimetals at 300 K, it had the wrong sign in four, and missed the measured coefficients by 9 to 177 μV/K. In later tests with the DFT code on ScAs and WSi₂, whose bands overlap by over 1 eV, it had the right signs, and missed their small coefficients by up to 7 μV/K. In our tests on 18 doped crystals with gaps under 1 eV in r²SCAN, it missed 76 measured coefficients by 24 μV/K in the median, and nine in ten by under 100."}, "notes": ["BoltzTraP2 interpolated the bands from 554 k-points that symmetry leaves distinct, and misses further points near the edges by about 1 meV.", "Each mass is that of one parabolic band with as many electrons and the same conductivity or Seebeck coefficient. Those are of the electrons alone, and count the undoped crystal's own among them.", "The values without an axis are for grains of all orientations side by side. In so low a symmetry the axes are the conductivity's principal ones, which are found anew at each doping and temperature.", "While one sign of carrier conducts, the coefficient depends on how the relaxation time changes with energy, and not on its length. The second set of values has scattering in proportion to the density of states, which in doped crystals missed measurements by more, nearly always falling short, and sometimes had the wrong sign.", "Doping only moves the Fermi level in the static crystal's bands, which is crude at 10²¹ per cm³. Phonon drag and polarons are left out, and whether the crystal can be so doped or so heated isn't calculated.", "The remaining notes are on the crystal's structure and ground state.", "r²SCAN+rVV10 puts Cu's and Ag's filled d levels too high, so such a compound's gap is typically 0.6 to 1.1 eV too narrow, and can close."], "caution": "Some of these results are doubtful; see the notes after them.", "structure": {"cell": {"a": 6.955, "b": 4.15, "c": 7.418, "beta": 90.74}, "sites": [["Ag", "1a", 0, 0, 0], ["Cd", "1b", 0.0236, 0.5, 0.4978], ["Cd", "1b", 0.4805, 0.5, 0.8529], ["Ga", "1a", 0.4998, 0, 0.3322], ["Se", "1a", 0.1573, 0, 0.3217], ["Se", "1a", 0.6291, 0, 0.0341], ["Se", "1b", 0.1146, 0.5, 0.8296], ["Se", "1b", 0.6249, 0.5, 0.4947]], "relaxed_in": "r²SCAN+rVV10", "starting_structure": "a calculated one from the Materials Project"}, "values": {"net_doping_per_cm3": [1e+18, 1e+19, 1e+20, 1e+21], "seebeck_coefficient_microvolt_per_K": {"300 K": [11, -10, -82, null], "600 K": [-4, -11, -65, null], "900 K": [-14, -18, -53, null]}, "seebeck_coefficient_with_scattering_by_density_of_states_microvolt_per_K": {"300 K": [-126, -135, -100, null], "600 K": [-110, -110, -87, null], "900 K": [-86, -86, -75, null]}, "seebeck_coefficient_by_axis_microvolt_per_K": {"best conducting": {"300 K": [49, 26, -79, null], "600 K": [38, 29, -50, null], "900 K": [21, 16, -36, null]}, "second": {"300 K": [-45, -61, -89, null], "600 K": [-75, -78, -91, null], "900 K": [-87, -88, -92, null]}, "third": {"300 K": [-25, -44, -82, null], "600 K": [-41, -45, -65, null], "900 K": [-41, -42, -51, null]}}, "conductivity_over_relaxation_time_1e18_per_ohm_m_s": {"300 K": [3.4, 3.4, 6.8, null], "600 K": [7.9, 7.9, 9.7, null], "900 K": [12, 12, 13, null]}, "conductivity_over_relaxation_time_by_axis_1e18_per_ohm_m_s": {"best conducting": {"300 K": [5.6, 5.5, 9.8, null], "600 K": [13, 13, 15, null], "900 K": [22, 22, 23, null]}, "second": {"300 K": [2.4, 2.5, 5.9, null], "600 K": [5.5, 5.6, 7.9, null], "900 K": [8.1, 8.2, 10, null]}, "third": {"300 K": [2.2, 2.2, 4.8, null], "600 K": [4.7, 4.7, 6.1, null], "900 K": [6.3, 6.3, 7.2, null]}}, "undoped_seebeck_coefficient_microvolt_per_K": {"300 K": 13, "600 K": -3, "900 K": -14}, "undoped_seebeck_coefficient_with_scattering_by_density_of_states_microvolt_per_K": {"300 K": -124, "600 K": -110, "900 K": -86}, "undoped_seebeck_coefficient_by_axis_microvolt_per_K": {"best conducting": {"300 K": 51, "600 K": 39, "900 K": 21}, "second": {"300 K": -43, "600 K": -75, "900 K": -87}, "third": {"300 K": -23, "600 K": -40, "900 K": -41}}, "undoped_conductivity_over_relaxation_time_1e18_per_ohm_m_s": {"300 K": 3.4, "600 K": 7.9, "900 K": 12}, "undoped_conductivity_over_relaxation_time_by_axis_1e18_per_ohm_m_s": {"best conducting": {"300 K": 5.6, "600 K": 13, "900 K": 22}, "second": {"300 K": 2.4, "600 K": 5.4, "900 K": 8.1}, "third": {"300 K": 2.1, "600 K": 4.6, "900 K": 6.3}}, "undoped_carriers_of_each_sign_per_cm3": {"300 K": 3e+19, "600 K": 7.3e+19, "900 K": 1.2e+20}, "fermi_level_above_the_conduction_band_bottom_eV": {"300 K": [0.0, 0.0, 0.06, null], "600 K": [0.02, 0.03, 0.08, null], "900 K": [0.05, 0.05, 0.1, null]}, "conductivity_mass_in_electron_masses": {"300 K": [0.48, 0.48, 0.44, null], "600 K": [0.43, 0.43, 0.42, null], "900 K": [0.43, 0.43, 0.43, null]}, "seebeck_mass_in_electron_masses": {"300 K": [1.0, 1.0, 0.76, null], "600 K": [0.65, 0.65, 0.58, null], "900 K": [0.55, 0.55, 0.53, null]}, "highest_power_factor_over_relaxation_time_1e10_W_per_m_K2_s": {"300 K": 4.6, "600 K": 7.1, "900 K": 12}, "doping_at_that_power_factor_per_cm3": {"300 K": 1e+20, "600 K": 2e+20, "900 K": 4e+20}, "seebeck_coefficient_at_that_power_factor_microvolt_per_K": {"300 K": -82, "600 K": -66, "900 K": -69}, "gap_of_these_bands_eV": 0.01}, "ground_state": {"method": "r²SCAN+rVV10", "program": "dft", "energy_above_hull_meV_per_atom": 80, "magnetic_order": "none"}, "notes_on_the_results": {"notes": ["The undoped crystal's own electrons and holes change the coefficient by 10 μV/K or more up to 10²⁰ per cm³ at 300 K, up to 10²⁰ at 600 K and up to 10²⁰ at 900 K, and the second set's often at heavier doping and lower temperature too. Those values, of which some even have their sign reversed, hang on the gap, and on giving electrons and holes the same relaxation time. r²SCAN usually makes a gap too narrow. HSE06 gives these bands a gap of 0.02 eV.", "The bands have a gap of 0.01 eV, against a gap or overlap of under 0.05 eV without spin–orbit coupling. A narrow gap or an overlap can change much with the method, and these results with it.", "Within 0.3 eV of their bottom, the conduction bands have minima at a point near k = (0, 0.05, 0) (one valley, in one spin–orbit branch) and at a point near k = (0, 0, 0.17) (one valley, in one spin–orbit branch, 0.02 eV higher). Here k is in the reciprocal axes of the conventional cell. Valleys with a barrier of under 15 meV between them count as one. Where the coupling parts the spins, a valley that is named for a point may lie beside it.", "If the real crystal has a gap, even HSE06 may leave it too narrow or closed, since the structure was relaxed without one, which can move the bonds that set it.", "The undoped values hang on the gap, and the coefficient above all on the assumption that electrons and holes have the same relaxation time. At 300 K the two sets disagree even in its sign, so the bands alone don't settle it.", "A null Seebeck coefficient at one doping is where the Fermi level would lie over 0.5 eV beyond the gap, which wasn't calculated.", "The highest power factor is sought among the dopings of 10¹⁷ to 10²¹ per cm³ that give the coefficient the carriers' own sign, and leave the Fermi level within 0.5 eV of the gap. At 300, 600 and 900 K its coefficient is under 100 μV/K in size, so the carriers' own conduction of heat would leave a poor thermoelectric.", "The remaining notes are on the crystal's structure and ground state.", "Another structure of this formula, one from Alexandria in space group I-42m, lies 78 meV per atom below the crystal."]}, "run_times": {"this_property": ["r²SCAN single point (8 atoms, 48 k-points): 18 s on 4 vCPUs (Intel Xeon).", "r²SCAN single point (8 atoms, 400 k-points): 14 s on 16 vCPUs (Intel Xeon).", "r²SCAN single point with band energies (8 atoms, 216 k-points, bands at 304 k-points): 35 s on 16 vCPUs (Intel Xeon).", "r²SCAN single point with band energies, 2 runs (8 atoms, 216 k-points): 44 s (bands at 33 k-points) and 51 s (bands at 44 k-points) on 4 vCPUs (Intel Xeon).", "r²SCAN+SOC single point with band energies, 4 runs (8 atoms, 224 k-points): from 92 s (bands at 59 k-points) to 3.7 min (bands at 260 k-points) on 16 vCPUs (Intel Xeon), summing to 8.6 min.", "BoltzTraP2, band interpolation and Boltzmann transport (8 atoms, 8 bands, 554 irreducible k-points): 28 s on 4 vCPUs (AMD EPYC).", "BoltzTraP2, band interpolation and search for valleys (8 atoms, 8 bands, 554 irreducible k-points): 24 s on 4 vCPUs (AMD EPYC).", "Together these used 2.7 vCPU-hours."]}}